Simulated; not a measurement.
{"material": "amorphous Ga₀.₉Hf₀.₁O₁.₅₅ on 4H-SiC", "family": "amorphous insulators on GaN and silicon carbide", "design": {"channel": "4H-SiC", "host": "Ga", "guest": "Hf", "share": 0.1, "nitrogen": 0}, "what": "one periodic stack of amorphous Ga₀.₉Hf₀.₁O₁.₅₅ and 4H-SiC(0001), with two interfaces", "formula": "Ga40Hf4C120H24O80Si120", "method": "Quenched from the melt with the learned potential PET-MAD, and partly relaxed in r²SCAN with the channel's inner planes held. The barriers use this stack's line-up, HSE06 edges for the channel, and dielectric-dependent PBE0 edges for the vibrating glass. The channel is two mirrored halves, whose backs are capped with hydrogen and face each other across a gap.", "check_against_measurements": {"summary": "Barriers for holes were compared with 18 photoemission values from three groups, mostly of simple oxides on GaN. A change of insulator within one group's values was 0.63 eV off, against 1.03 eV for predicting no change, but among the metal oxides alone it was hardly better than predicting no change. Barriers for electrons failed the same check (1.6 eV off, no better than no change), and oxynitrides, the interface's own dipole and the other properties are unchecked.", "properties": {"barrier for holes": {"bar": "missed, with an error in a change of 0.63 eV, where 0.5 was allowed and predicting no change gives 1.03", "least_change_taken_as_resolved": "0.65 eV"}}, "failed": {"barrier for electrons": "an error in a change of 1.63 eV, against a bar of 0.50 and 1.60 for predicting no change"}}, "known_limit": "Against 12 measured cases on GaN and SiC, ten of this method's conduction edges were within about 0.8 eV, as often high as low. MgO's was about 3 eV too low, and that of an oxide of Al and Ti 1.5 eV too high. So a change in the barrier for electrons between insulators was no better than predicting none.", "caveats": ["By our own rule, a cell is partly crystallised if its cations' strongest Bragg peak is over half a perfect crystal's. Glassy ones have 0.15 to 0.4 of it, and some lie between.", "The hybrid's gaps of these glasses can miss those of real films by about 2 eV either way. Silica's is 9.9 eV against a measured 8.9 (Afanas'ev and Stesmans, 2000), and MgO's barriers on GaN are 2.3 eV for holes and 0.1 for electrons, against a measured 1.2 and 2.8 (Supardan and colleagues, 2019)."], "quench_ps": 13.8, "partly_crystallised": false, "strongest_bragg_peak_of_the_cations": 0.214, "barriers_ev": {"electrons": -0.881, "holes": 2.616}, "r2scan_gap_at_one_k_point_ev": 1.701, "largest_force_left_ev_angstrom": 0.174, "structure_from_learned_potential": {"lattice_angstrom": [[9.228, 5.328, 0.0], [-9.228, 5.328, 0.0], [0.0, 0.0, 45.235]], "sites_fractional": [["Si", 0.9977, 0.5031, 0.6069], ["Si", 0.1651, 0.8356, 0.6061], ["Si", 0.9966, 0.0035, 0.6073], ["Si", 0.1639, 0.3373, 0.6058], ["Si", 0.334, 0.6724, 0.6059], ["Si", 0.3344, 0.1731, 0.6066], ["Si", 0.4973, 0.5031, 0.6058], ["Si", 0.6665, 0.8354, 0.6062], ["Si", 0.4999, 0.0072, 0.6058], ["Si", 0.6682, 0.3387, 0.6063], ["Si", 0.8339, 0.6711, 0.6067], ["Si", 0.834, 0.1715, 0.6071], ["C", 0.1654, 0.6687, 0.5924], ["C", 0.3314, 0.0038, 0.5923], ["C", 0.1654, 0.169, 0.5928], ["C", 0.3319, 0.5041, 0.5918], ["C", 0.5011, 0.8389, 0.5922], ["C", 0.501, 0.3377, 0.5921], ["C", 0.6665, 0.6686, 0.5923], ["C", 0.8317, 0.0036, 0.5925], ["C", 0.6678, 0.1715, 0.5923], ["C", 0.8332, 0.5046, 0.5923], ["C", 0.9994, 0.8376, 0.5926], ["C", 0.9983, 0.3374, 0.5921], ["Si", 0.1662, 0.6665, 0.5505], ["Si", 0.3327, 0.0007, 0.5505], ["Si", 0.1663, 0.1665, 0.5507], ["Si", 0.3329, 0.5007, 0.5503], ["Si", 0.5005, 0.8345, 0.5504], ["Si", 0.5003, 0.3341, 0.5504], ["Si", 0.6668, 0.6667, 0.5505], ["Si", 0.833, 0.0008, 0.5507], ["Si", 0.6671, 0.1674, 0.5505], ["Si", 0.8332, 0.5008, 0.5505], ["Si", 0.9999, 0.8343, 0.5506], ["Si", 0.9996, 0.3341, 0.5505], ["C", 0.1667, 0.5, 0.5364], ["C", 0.3333, 0.8333, 0.5364], ["C", 0.1667, 1.0, 0.5364], ["C", 0.3333, 0.3333, 0.5364], ["C", 0.5, 0.6667, 0.5364], ["C", 0.5, 0.1667, 0.5364], ["C", 0.6667, 0.5, 0.5364], ["C", 0.8333, 0.8333, 0.5364], ["C", 0.6667, 1.0, 0.5364], ["C", 0.8333, 0.3333, 0.5364], ["C", 0.0, 0.6667, 0.5364], ["C", 0.0, 0.1667, 0.5364], ["Si", 0.1667, 0.5, 0.4945], ["Si", 0.3333, 0.8333, 0.4945], ["Si", 0.1667, 1.0, 0.4945], ["Si", 0.3333, 0.3333, 0.4945], ["Si", 0.5, 0.6667, 0.4945], ["Si", 0.5, 0.1667, 0.4945], ["Si", 0.6667, 0.5, 0.4945], ["Si", 0.8333, 0.8333, 0.4945], ["Si", 0.6667, 1.0, 0.4945], ["Si", 0.8333, 0.3333, 0.4945], ["Si", 0.0, 0.6667, 0.4945], ["Si", 0.0, 0.1667, 0.4945], ["C", 0.1667, 0.6667, 0.4806], ["C", 0.3333, 0.0, 0.4806], ["C", 0.1667, 0.1667, 0.4806], ["C", 0.3333, 0.5, 0.4806], ["C", 0.5, 0.8333, 0.4806], ["C", 0.5, 0.3333, 0.4806], ["C", 0.6667, 0.6667, 0.4806], ["C", 0.8333, 0.0, 0.4806], ["C", 0.6667, 0.1667, 0.4806], ["C", 0.8333, 0.5, 0.4806], ["C", 0.0, 0.8333, 0.4806], ["C", 0.0, 0.3333, 0.4806], ["Si", 0.1667, 0.6667, 0.4388], ["Si", 0.3333, 0.0, 0.4388], ["Si", 0.1667, 0.1667, 0.4388], ["Si", 0.3333, 0.5, 0.4388], ["Si", 0.5, 0.8333, 0.4388], ["Si", 0.5, 0.3333, 0.4388], ["Si", 0.6667, 0.6667, 0.4388], ["Si", 0.8333, 0.0, 0.4388], ["Si", 0.6667, 0.1667, 0.4388], ["Si", 0.8333, 0.5, 0.4388], ["Si", 0.0, 0.8333, 0.4388], ["Si", 0.0, 0.3333, 0.4388], ["C", 1.0, 0.5, 0.425], ["C", 0.1667, 0.8333, 0.425], ["C", 0.0, 0.0, 0.425], ["C", 0.1667, 0.3333, 0.425], ["C", 0.3333, 0.6667, 0.425], ["C", 0.3333, 0.1667, 0.425], ["C", 0.5, 0.5, 0.425], ["C", 0.6667, 0.8333, 0.425], ["C", 0.5, 1.0, 0.425], ["C", 0.6667, 0.3333, 0.425], ["C", 0.8333, 0.6667, 0.425], ["C", 0.8333, 0.1667, 0.425], ["Si", 1.0, 0.5, 0.3832], ["Si", 0.1667, 0.8333, 0.3832], ["Si", 0.0, 0.0, 0.3832], ["Si", 0.1667, 0.3333, 0.3832], ["Si", 0.3333, 0.6667, 0.3832], ["Si", 0.3333, 0.1667, 0.3832], ["Si", 0.5, 0.5, 0.3832], ["Si", 0.6667, 0.8333, 0.3832], ["Si", 0.5, 1.0, 0.3832], ["Si", 0.6667, 0.3333, 0.3832], ["Si", 0.8333, 0.6667, 0.3832], ["Si", 0.8333, 0.1667, 0.3832], ["C", 0.1667, 0.6667, 0.3692], ["C", 0.3333, 0.0, 0.3692], ["C", 0.1667, 0.1667, 0.3692], ["C", 0.3333, 0.5, 0.3692], ["C", 0.5, 0.8333, 0.3692], ["C", 0.5, 0.3333, 0.3692], ["C", 0.6667, 0.6667, 0.3692], ["C", 0.8333, 0.0, 0.3692], ["C", 0.6667, 0.1667, 0.3692], ["C", 0.8333, 0.5, 0.3692], ["C", 0.0, 0.8333, 0.3692], ["C", 0.0, 0.3333, 0.3692], ["H", 0.1667, 0.6667, 0.3456], ["H", 0.3333, 0.0, 0.3456], ["H", 0.1667, 0.1667, 0.3456], ["H", 0.3333, 0.5, 0.3456], ["H", 0.5, 0.8333, 0.3456], ["H", 0.5, 0.3333, 0.3456], ["H", 0.6667, 0.6667, 0.3456], ["H", 0.8333, 0.0, 0.3456], ["H", 0.6667, 0.1667, 0.3456], ["H", 0.8333, 0.5, 0.3456], ["H", 0.0, 0.8333, 0.3456], ["H", 0.0, 0.3333, 0.3456], ["Si", 0.0002, 0.5019, 0.0005], ["Si", 0.1696, 0.836, 0.0006], ["Si", 0.0007, 0.0006, 0.0006], ["Si", 0.1663, 0.3323, 0.9994], ["Si", 0.3322, 0.6676, 0.9999], ["Si", 0.3318, 0.1688, 0.0007], ["Si", 0.5022, 0.5017, 0.0007], ["Si", 0.6673, 0.8336, 0.9987], ["Si", 0.5014, 0.0026, 0.9995], ["Si", 0.6659, 0.3348, 0.9997], ["Si", 0.8362, 0.6684, 0.0008], ["Si", 0.8359, 0.1675, 0.9993], ["C", 0.1683, 0.668, 0.0141], ["C", 0.3358, 0.0029, 0.014], ["C", 0.1654, 0.1676, 0.0145], ["C", 0.3339, 0.5011, 0.013], ["C", 0.5007, 0.8335, 0.013], ["C", 0.5002, 0.3354, 0.0143], ["C", 0.6678, 0.669, 0.0137], ["C", 0.8315, 0.9989, 0.0133], ["C", 0.6688, 0.1683, 0.0131], ["C", 0.8335, 0.5005, 0.0142], ["C", 0.0024, 0.8351, 0.0143], ["C", 0.001, 0.3342, 0.0138], ["Si", 0.1671, 0.6668, 0.0558], ["Si", 0.3339, 0.0006, 0.0556], ["Si", 0.1663, 0.1669, 0.0558], ["Si", 0.3332, 0.5001, 0.0554], ["Si", 0.5003, 0.8333, 0.0553], ["Si", 0.5002, 0.3339, 0.0558], ["Si", 0.6668, 0.6674, 0.0556], ["Si", 0.8325, 0.9995, 0.0554], ["Si", 0.6672, 0.167, 0.0552], ["Si", 0.8333, 0.4999, 0.0557], ["Si", 0.0006, 0.8337, 0.0558], ["Si", 1.0, 0.3332, 0.0555], ["C", 0.1667, 0.5, 0.0695], ["C", 0.3333, 0.8333, 0.0695], ["C", 0.1667, 1.0, 0.0695], ["C", 0.3333, 0.3333, 0.0695], ["C", 0.5, 0.6667, 0.0695], ["C", 0.5, 0.1667, 0.0695], ["C", 0.6667, 0.5, 0.0695], ["C", 0.8333, 0.8333, 0.0695], ["C", 0.6667, 1.0, 0.0695], ["C", 0.8333, 0.3333, 0.0695], ["C", 0.0, 0.6667, 0.0695], ["C", 0.0, 0.1667, 0.0695], ["Si", 0.1667, 0.5, 0.1113], ["Si", 0.3333, 0.8333, 0.1113], ["Si", 0.1667, 1.0, 0.1113], ["Si", 0.3333, 0.3333, 0.1113], ["Si", 0.5, 0.6667, 0.1113], ["Si", 0.5, 0.1667, 0.1113], ["Si", 0.6667, 0.5, 0.1113], ["Si", 0.8333, 0.8333, 0.1113], ["Si", 0.6667, 1.0, 0.1113], ["Si", 0.8333, 0.3333, 0.1113], ["Si", 0.0, 0.6667, 0.1113], ["Si", 0.0, 0.1667, 0.1113], ["C", 0.1667, 0.6667, 0.1253], ["C", 0.3333, 0.0, 0.1253], ["C", 0.1667, 0.1667, 0.1253], ["C", 0.3333, 0.5, 0.1253], ["C", 0.5, 0.8333, 0.1253], ["C", 0.5, 0.3333, 0.1253], ["C", 0.6667, 0.6667, 0.1253], ["C", 0.8333, 0.0, 0.1253], ["C", 0.6667, 0.1667, 0.1253], ["C", 0.8333, 0.5, 0.1253], ["C", 0.0, 0.8333, 0.1253], ["C", 0.0, 0.3333, 0.1253], ["Si", 0.1667, 0.6667, 0.167], ["Si", 0.3333, 0.0, 0.167], ["Si", 0.1667, 0.1667, 0.167], ["Si", 0.3333, 0.5, 0.167], ["Si", 0.5, 0.8333, 0.167], ["Si", 0.5, 0.3333, 0.167], ["Si", 0.6667, 0.6667, 0.167], ["Si", 0.8333, 0.0, 0.167], ["Si", 0.6667, 0.1667, 0.167], ["Si", 0.8333, 0.5, 0.167], ["Si", 0.0, 0.8333, 0.167], ["Si", 0.0, 0.3333, 0.167], ["C", 1.0, 0.5, 0.1808], ["C", 0.1667, 0.8333, 0.1808], ["C", 0.0, 0.0, 0.1808], ["C", 0.1667, 0.3333, 0.1808], ["C", 0.3333, 0.6667, 0.1808], ["C", 0.3333, 0.1667, 0.1808], ["C", 0.5, 0.5, 0.1808], ["C", 0.6667, 0.8333, 0.1808], ["C", 0.5, 1.0, 0.1808], ["C", 0.6667, 0.3333, 0.1808], ["C", 0.8333, 0.6667, 0.1808], ["C", 0.8333, 0.1667, 0.1808], ["Si", 1.0, 0.5, 0.2226], ["Si", 0.1667, 0.8333, 0.2226], ["Si", 0.0, 0.0, 0.2226], ["Si", 0.1667, 0.3333, 0.2226], ["Si", 0.3333, 0.6667, 0.2226], ["Si", 0.3333, 0.1667, 0.2226], ["Si", 0.5, 0.5, 0.2226], ["Si", 0.6667, 0.8333, 0.2226], ["Si", 0.5, 1.0, 0.2226], ["Si", 0.6667, 0.3333, 0.2226], ["Si", 0.8333, 0.6667, 0.2226], ["Si", 0.8333, 0.1667, 0.2226], ["C", 0.1667, 0.6667, 0.2366], ["C", 0.3333, 0.0, 0.2366], ["C", 0.1667, 0.1667, 0.2366], ["C", 0.3333, 0.5, 0.2366], ["C", 0.5, 0.8333, 0.2366], ["C", 0.5, 0.3333, 0.2366], ["C", 0.6667, 0.6667, 0.2366], ["C", 0.8333, 0.0, 0.2366], ["C", 0.6667, 0.1667, 0.2366], ["C", 0.8333, 0.5, 0.2366], ["C", 0.0, 0.8333, 0.2366], ["C", 0.0, 0.3333, 0.2366], ["H", 0.1667, 0.6667, 0.2602], ["H", 0.3333, 0.0, 0.2602], ["H", 0.1667, 0.1667, 0.2602], ["H", 0.3333, 0.5, 0.2602], ["H", 0.5, 0.8333, 0.2602], ["H", 0.5, 0.3333, 0.2602], ["H", 0.6667, 0.6667, 0.2602], ["H", 0.8333, 0.0, 0.2602], ["H", 0.6667, 0.1667, 0.2602], ["H", 0.8333, 0.5, 0.2602], ["H", 0.0, 0.8333, 0.2602], ["H", 0.0, 0.3333, 0.2602], ["O", 0.4449, 0.3202, 0.6951], ["O", 0.8335, 0.9763, 0.693], ["O", 0.9698, 0.8143, 0.6927], ["Ga", 0.4164, 0.515, 0.8728], ["O", 0.2621, 0.8754, 0.8632], ["Ga", 0.448, 0.7387, 0.7722], ["O", 0.7039, 0.3207, 0.8598], ["O", 0.673, 0.3368, 0.6428], ["O", 0.9824, 0.5061, 0.6432], ["O", 0.9118, 0.192, 0.8589], ["Ga", 0.9723, 0.1481, 0.6712], ["O", 0.0563, 0.1507, 0.9147], ["O", 0.9973, 0.0014, 0.9647], ["O", 0.7371, 0.0333, 0.9092], ["O", 0.8986, 0.5185, 0.6966], ["Ga", 0.8836, 0.8064, 0.8429], ["O", 0.4012, 0.1702, 0.8515], ["O", 0.1583, 0.3336, 0.6415], ["O", 0.3362, 0.6708, 0.9619], ["O", 0.8939, 0.6398, 0.8555], ["O", 0.6553, 0.5412, 0.7546], ["O", 0.9477, 0.2888, 0.6932], ["O", 0.8469, 0.6836, 0.6434], ["Ga", 0.2733, 0.1348, 0.7046], ["O", 0.8503, 0.1688, 0.9628], ["O", 0.0016, 0.3843, 0.9083], ["O", 0.4201, 0.3167, 0.9141], ["Ga", 0.001, 0.8789, 0.7307], ["Ga", 0.1681, 0.395, 0.771], ["Ga", 0.7212, 0.1561, 0.8737], ["Ga", 0.7212, 0.7164, 0.7749], ["Ga", 0.8359, 0.3443, 0.6697], ["O", 0.3524, 0.1966, 0.6427], ["Ga", 0.5659, 0.331, 0.8325], ["O", 0.3726, 0.8542, 0.77], ["Ga", 0.2492, 0.7651, 0.9378], ["O", 0.8598, 0.7347, 0.8039], ["O", 0.5759, 0.1487, 0.9026], ["Ga", 0.419, 0.1665, 0.8918], ["Ga", 0.4941, 0.6633, 0.9426], ["O", 0.6134, 0.7883, 0.7963], ["O", 0.3203, 0.3723, 0.7501], ["O", 0.5829, 0.9798, 0.8523], ["O", 0.1756, 0.0488, 0.7394], ["Hf", 0.4897, 0.5059, 0.721], ["Ga", 0.0521, 0.6164, 0.7236], ["Ga", 0.6135, 0.1536, 0.7296], ["Ga", 0.6466, 0.3713, 0.7691], ["Ga", 0.9092, 0.5907, 0.8146], ["O", 0.361, 0.5177, 0.6905], ["Ga", 0.5745, 0.0141, 0.9281], ["O", 0.9932, 0.2222, 0.7552], ["O", 0.9761, 0.999, 0.6434], ["O", 0.9259, 0.8361, 0.911], ["Ga", 0.835, 0.047, 0.7635], ["O", 0.4952, 0.8298, 0.6902], ["O", 0.3131, 0.5674, 0.79], ["Ga", 0.6542, 0.8658, 0.7126], ["O", 0.6554, 0.21, 0.691], ["O", 0.1709, 0.7226, 0.694], ["O", 0.2457, 0.0389, 0.9102], ["Ga", 0.9159, 0.6711, 0.9313], ["O", 0.6492, 0.689, 0.693], ["O", 0.4889, 0.0192, 0.6417], ["Ga", 0.2267, 0.1804, 0.9338], ["O", 0.5012, 0.6299, 0.9048], ["O", 0.4952, 0.9951, 0.9638], ["O", 0.664, 0.8291, 0.9605], ["Ga", 0.4964, 0.6721, 0.6651], ["Ga", 0.0662, 0.2897, 0.8858], ["Ga", 0.3108, 0.3515, 0.6652], ["O", 0.6645, 0.8176, 0.6423], ["O", 0.0878, 0.7114, 0.9126], ["Ga", 0.2108, 0.5776, 0.8221], ["O", 0.1709, 0.8314, 0.9649], ["Ga", 0.9345, 0.3253, 0.7316], ["O", 0.7437, 0.5182, 0.9151], ["O", 0.0933, 0.4966, 0.7455], ["O", 0.0555, 0.4023, 0.8103], ["Ga", 0.578, 0.4097, 0.9392], ["O", 0.2314, 0.9924, 0.797], ["O", 0.3495, 0.6926, 0.6421], ["O", 0.3308, 0.1811, 0.9654], ["O", 0.158, 0.194, 0.6872], ["O", 0.8297, 0.063, 0.8047], ["O", 0.1553, 0.2204, 0.7995], ["Hf", 0.2955, 0.192, 0.7741], ["O", 0.4102, 0.8409, 0.9123], ["Ga", 0.0017, 0.3445, 0.9464], ["O", 0.6565, 0.3349, 0.9641], ["Ga", 0.1948, 0.8179, 0.779], ["O", 0.566, 0.4787, 0.8576], ["Ga", 0.5088, 0.1984, 0.6661], ["O", 0.0683, 0.9479, 0.855], ["O", 0.1632, 0.8225, 0.6424], ["Ga", 0.6852, 0.9146, 0.8285], ["Hf", 0.3432, 0.8558, 0.671], ["O", 0.4806, 0.5043, 0.642], ["O", 0.7455, 0.4245, 0.8056], ["O", 0.77, 0.3112, 0.7492], ["O", 0.5426, 0.7066, 0.742], ["Ga", 0.9973, 0.6742, 0.6677], ["Ga", 0.9994, 0.2164, 0.8209], ["O", 0.2362, 0.3622, 0.8667], ["Ga", 0.1103, 0.8745, 0.8902], ["O", 0.3627, 0.0371, 0.6909], ["Ga", 0.8267, 0.8263, 0.6684], ["O", 0.6753, 0.016, 0.7403], ["O", 0.8512, 0.8834, 0.7526], ["O", 0.8446, 0.1852, 0.6433], ["O", 0.3504, 0.654, 0.8526], ["O", 0.1105, 0.6796, 0.8106], ["O", 0.4758, 0.3116, 0.7976], ["O", 0.489, 0.203, 0.7494], ["O", 0.8306, 0.6696, 0.9653], ["O", 0.5077, 0.5121, 0.9634], ["Ga", 0.4069, 0.8328, 0.8701], ["O", 0.0449, 0.7469, 0.751], ["Ga", 0.2465, 0.0015, 0.8368], ["Ga", 0.7361, 0.4974, 0.8754], ["Hf", 0.8723, 0.9739, 0.9297], ["O", 0.1606, 0.3298, 0.9629], ["O", 0.7498, 0.8422, 0.8566], ["O", 0.0053, 0.5029, 0.9645]]}, "structure_after_r2scan": {"lattice_angstrom": [[9.228, 5.328, 0.0], [-9.228, 5.328, 0.0], [0.0, 0.0, 45.235]], "sites_fractional": [["Si", 0.0002, 0.4999, 0.6065], ["Si", 0.1685, 0.8328, 0.6062], ["Si", 0.9998, 0.0007, 0.6068], ["Si", 0.1663, 0.3338, 0.6059], ["Si", 0.337, 0.6691, 0.6056], ["Si", 0.3374, 0.1705, 0.6065], ["Si", 0.5001, 0.5001, 0.6052], ["Si", 0.6693, 0.8321, 0.6062], ["Si", 0.5026, 0.0043, 0.6053], ["Si", 0.6707, 0.3353, 0.6064], ["Si", 0.8373, 0.6683, 0.6067], ["Si", 0.8364, 0.1685, 0.6069], ["C", 0.168, 0.6661, 0.5925], ["C", 0.3337, 0.0015, 0.5924], ["C", 0.168, 0.1667, 0.5928], ["C", 0.3337, 0.501, 0.5919], ["C", 0.5037, 0.8364, 0.5923], ["C", 0.5036, 0.335, 0.5921], ["C", 0.6693, 0.666, 0.5923], ["C", 0.8341, 0.0008, 0.5926], ["C", 0.6701, 0.1689, 0.5923], ["C", 0.8352, 0.5018, 0.5925], ["C", 0.0024, 0.8352, 0.5927], ["C", 0.0009, 0.3347, 0.5922], ["Si", 0.1667, 0.666, 0.5505], ["Si", 0.3328, 0.0002, 0.5505], ["Si", 0.1668, 0.1661, 0.5507], ["Si", 0.3329, 0.5001, 0.5502], ["Si", 0.501, 0.8341, 0.5504], ["Si", 0.5009, 0.3337, 0.5503], ["Si", 0.6673, 0.6662, 0.5504], ["Si", 0.8332, 0.0002, 0.5506], ["Si", 0.6675, 0.167, 0.5504], ["Si", 0.8333, 0.5003, 0.5505], ["Si", 0.0005, 0.8338, 0.5506], ["Si", 0.0001, 0.3337, 0.5505], ["C", 0.1667, 0.5, 0.5364], ["C", 0.3333, 0.8333, 0.5364], ["C", 0.1667, 1.0, 0.5364], ["C", 0.3333, 0.3333, 0.5364], ["C", 0.5, 0.6667, 0.5364], ["C", 0.5, 0.1667, 0.5364], ["C", 0.6667, 0.5, 0.5364], ["C", 0.8333, 0.8333, 0.5364], ["C", 0.6667, 1.0, 0.5364], ["C", 0.8333, 0.3333, 0.5364], ["C", 0.0, 0.6667, 0.5364], ["C", 0.0, 0.1667, 0.5364], ["Si", 0.1667, 0.5, 0.4945], ["Si", 0.3333, 0.8333, 0.4945], ["Si", 0.1667, 1.0, 0.4945], ["Si", 0.3333, 0.3333, 0.4945], ["Si", 0.5, 0.6667, 0.4945], ["Si", 0.5, 0.1667, 0.4945], ["Si", 0.6667, 0.5, 0.4945], ["Si", 0.8333, 0.8333, 0.4945], ["Si", 0.6667, 1.0, 0.4945], ["Si", 0.8333, 0.3333, 0.4945], ["Si", 0.0, 0.6667, 0.4945], ["Si", 0.0, 0.1667, 0.4945], ["C", 0.1667, 0.6667, 0.4806], ["C", 0.3333, 0.0, 0.4806], ["C", 0.1667, 0.1667, 0.4806], ["C", 0.3333, 0.5, 0.4806], ["C", 0.5, 0.8333, 0.4806], ["C", 0.5, 0.3333, 0.4806], ["C", 0.6667, 0.6667, 0.4806], ["C", 0.8333, 0.0, 0.4806], ["C", 0.6667, 0.1667, 0.4806], ["C", 0.8333, 0.5, 0.4806], ["C", 0.0, 0.8333, 0.4806], ["C", 0.0, 0.3333, 0.4806], ["Si", 0.1667, 0.6667, 0.4388], ["Si", 0.3333, 0.0, 0.4388], ["Si", 0.1667, 0.1667, 0.4388], ["Si", 0.3333, 0.5, 0.4388], ["Si", 0.5, 0.8333, 0.4388], ["Si", 0.5, 0.3333, 0.4388], ["Si", 0.6667, 0.6667, 0.4388], ["Si", 0.8333, 0.0, 0.4388], ["Si", 0.6667, 0.1667, 0.4388], ["Si", 0.8333, 0.5, 0.4388], ["Si", 0.0, 0.8333, 0.4388], ["Si", 0.0, 0.3333, 0.4388], ["C", 1.0, 0.5, 0.425], ["C", 0.1667, 0.8333, 0.425], ["C", 0.0, 0.0, 0.425], ["C", 0.1667, 0.3333, 0.425], ["C", 0.3333, 0.6667, 0.425], ["C", 0.3333, 0.1667, 0.425], ["C", 0.5, 0.5, 0.425], ["C", 0.6667, 0.8333, 0.425], ["C", 0.5, 1.0, 0.425], ["C", 0.6667, 0.3333, 0.425], ["C", 0.8333, 0.6667, 0.425], ["C", 0.8333, 0.1667, 0.425], ["Si", 1.0, 0.5, 0.3832], ["Si", 0.1667, 0.8333, 0.3832], ["Si", 0.0, 0.0, 0.3832], ["Si", 0.1667, 0.3333, 0.3832], ["Si", 0.3333, 0.6667, 0.3832], ["Si", 0.3333, 0.1667, 0.3832], ["Si", 0.5, 0.5, 0.3832], ["Si", 0.6667, 0.8333, 0.3832], ["Si", 0.5, 1.0, 0.3832], ["Si", 0.6667, 0.3333, 0.3832], ["Si", 0.8333, 0.6667, 0.3832], ["Si", 0.8333, 0.1667, 0.3832], ["C", 0.1667, 0.6667, 0.3692], ["C", 0.3333, 0.0, 0.3692], ["C", 0.1667, 0.1667, 0.3692], ["C", 0.3333, 0.5, 0.3692], ["C", 0.5, 0.8333, 0.3692], ["C", 0.5, 0.3333, 0.3692], ["C", 0.6667, 0.6667, 0.3692], ["C", 0.8333, 0.0, 0.3692], ["C", 0.6667, 0.1667, 0.3692], ["C", 0.8333, 0.5, 0.3692], ["C", 0.0, 0.8333, 0.3692], ["C", 0.0, 0.3333, 0.3692], ["H", 0.1667, 0.6667, 0.3456], ["H", 0.3333, 0.0, 0.3456], ["H", 0.1667, 0.1667, 0.3456], ["H", 0.3333, 0.5, 0.3456], ["H", 0.5, 0.8333, 0.3456], ["H", 0.5, 0.3333, 0.3456], ["H", 0.6667, 0.6667, 0.3456], ["H", 0.8333, 0.0, 0.3456], ["H", 0.6667, 0.1667, 0.3456], ["H", 0.8333, 0.5, 0.3456], ["H", 0.0, 0.8333, 0.3456], ["H", 0.0, 0.3333, 0.3456], ["Si", 0.9948, 0.4984, 0.9998], ["Si", 0.1652, 0.8315, 0.0], ["Si", 0.9983, 0.9988, 0.001], ["Si", 0.1608, 0.3305, 0.9987], ["Si", 0.3318, 0.6632, 0.0], ["Si", 0.3287, 0.1661, 0.0001], ["Si", 0.4993, 0.4985, 0.0001], ["Si", 0.6636, 0.8315, 0.9995], ["Si", 0.4953, 0.9959, 0.9993], ["Si", 0.661, 0.3339, 0.9989], ["Si", 0.8354, 0.6685, 0.999], ["Si", 0.8268, 0.1636, 0.0002], ["C", 0.1647, 0.6634, 0.0133], ["C", 0.3315, 0.9989, 0.0132], ["C", 0.1631, 0.1666, 0.014], ["C", 0.3308, 0.4968, 0.0129], ["C", 0.4977, 0.8311, 0.0137], ["C", 0.4962, 0.3323, 0.014], ["C", 0.6668, 0.667, 0.013], ["C", 0.8293, 0.9981, 0.0134], ["C", 0.6613, 0.1649, 0.0128], ["C", 0.8305, 0.4998, 0.0134], ["C", 0.0001, 0.833, 0.014], ["C", 0.9948, 0.3314, 0.0133], ["Si", 0.1662, 0.6658, 0.0555], ["Si", 0.3331, 0.9998, 0.0554], ["Si", 0.1661, 0.167, 0.0556], ["Si", 0.3327, 0.499, 0.0553], ["Si", 0.4997, 0.8329, 0.0556], ["Si", 0.4994, 0.3333, 0.0555], ["Si", 0.6671, 0.6669, 0.0553], ["Si", 0.8323, 0.9994, 0.0556], ["Si", 0.6654, 0.1663, 0.0552], ["Si", 0.8328, 0.5, 0.0553], ["Si", 0.0002, 0.833, 0.0556], ["Si", 0.9989, 0.3329, 0.0554], ["C", 0.1667, 0.5, 0.0695], ["C", 0.3333, 0.8333, 0.0695], ["C", 0.1667, 1.0, 0.0695], ["C", 0.3333, 0.3333, 0.0695], ["C", 0.5, 0.6667, 0.0695], ["C", 0.5, 0.1667, 0.0695], ["C", 0.6667, 0.5, 0.0695], ["C", 0.8333, 0.8333, 0.0695], ["C", 0.6667, 1.0, 0.0695], ["C", 0.8333, 0.3333, 0.0695], ["C", 0.0, 0.6667, 0.0695], ["C", 0.0, 0.1667, 0.0695], ["Si", 0.1667, 0.5, 0.1113], ["Si", 0.3333, 0.8333, 0.1113], ["Si", 0.1667, 1.0, 0.1113], ["Si", 0.3333, 0.3333, 0.1113], ["Si", 0.5, 0.6667, 0.1113], ["Si", 0.5, 0.1667, 0.1113], ["Si", 0.6667, 0.5, 0.1113], ["Si", 0.8333, 0.8333, 0.1113], ["Si", 0.6667, 1.0, 0.1113], ["Si", 0.8333, 0.3333, 0.1113], ["Si", 0.0, 0.6667, 0.1113], ["Si", 0.0, 0.1667, 0.1113], ["C", 0.1667, 0.6667, 0.1253], ["C", 0.3333, 0.0, 0.1253], ["C", 0.1667, 0.1667, 0.1253], ["C", 0.3333, 0.5, 0.1253], ["C", 0.5, 0.8333, 0.1253], ["C", 0.5, 0.3333, 0.1253], ["C", 0.6667, 0.6667, 0.1253], ["C", 0.8333, 0.0, 0.1253], ["C", 0.6667, 0.1667, 0.1253], ["C", 0.8333, 0.5, 0.1253], ["C", 0.0, 0.8333, 0.1253], ["C", 0.0, 0.3333, 0.1253], ["Si", 0.1667, 0.6667, 0.167], ["Si", 0.3333, 0.0, 0.167], ["Si", 0.1667, 0.1667, 0.167], ["Si", 0.3333, 0.5, 0.167], ["Si", 0.5, 0.8333, 0.167], ["Si", 0.5, 0.3333, 0.167], ["Si", 0.6667, 0.6667, 0.167], ["Si", 0.8333, 0.0, 0.167], ["Si", 0.6667, 0.1667, 0.167], ["Si", 0.8333, 0.5, 0.167], ["Si", 0.0, 0.8333, 0.167], ["Si", 0.0, 0.3333, 0.167], ["C", 1.0, 0.5, 0.1808], ["C", 0.1667, 0.8333, 0.1808], ["C", 0.0, 0.0, 0.1808], ["C", 0.1667, 0.3333, 0.1808], ["C", 0.3333, 0.6667, 0.1808], ["C", 0.3333, 0.1667, 0.1808], ["C", 0.5, 0.5, 0.1808], ["C", 0.6667, 0.8333, 0.1808], ["C", 0.5, 1.0, 0.1808], ["C", 0.6667, 0.3333, 0.1808], ["C", 0.8333, 0.6667, 0.1808], ["C", 0.8333, 0.1667, 0.1808], ["Si", 1.0, 0.5, 0.2226], ["Si", 0.1667, 0.8333, 0.2226], ["Si", 0.0, 0.0, 0.2226], ["Si", 0.1667, 0.3333, 0.2226], ["Si", 0.3333, 0.6667, 0.2226], ["Si", 0.3333, 0.1667, 0.2226], ["Si", 0.5, 0.5, 0.2226], ["Si", 0.6667, 0.8333, 0.2226], ["Si", 0.5, 1.0, 0.2226], ["Si", 0.6667, 0.3333, 0.2226], ["Si", 0.8333, 0.6667, 0.2226], ["Si", 0.8333, 0.1667, 0.2226], ["C", 0.1667, 0.6667, 0.2366], ["C", 0.3333, 0.0, 0.2366], ["C", 0.1667, 0.1667, 0.2366], ["C", 0.3333, 0.5, 0.2366], ["C", 0.5, 0.8333, 0.2366], ["C", 0.5, 0.3333, 0.2366], ["C", 0.6667, 0.6667, 0.2366], ["C", 0.8333, 0.0, 0.2366], ["C", 0.6667, 0.1667, 0.2366], ["C", 0.8333, 0.5, 0.2366], ["C", 0.0, 0.8333, 0.2366], ["C", 0.0, 0.3333, 0.2366], ["H", 0.1667, 0.6667, 0.2602], ["H", 0.3333, 0.0, 0.2602], ["H", 0.1667, 0.1667, 0.2602], ["H", 0.3333, 0.5, 0.2602], ["H", 0.5, 0.8333, 0.2602], ["H", 0.5, 0.3333, 0.2602], ["H", 0.6667, 0.6667, 0.2602], ["H", 0.8333, 0.0, 0.2602], ["H", 0.6667, 0.1667, 0.2602], ["H", 0.8333, 0.5, 0.2602], ["H", 0.0, 0.8333, 0.2602], ["H", 0.0, 0.3333, 0.2602], ["O", 0.4637, 0.3094, 0.6952], ["O", 0.8442, 0.9679, 0.693], ["O", 0.9857, 0.8074, 0.6931], ["Ga", 0.4617, 0.4977, 0.8734], ["O", 0.3214, 0.8398, 0.8621], ["Ga", 0.4816, 0.7166, 0.7753], ["O", 0.7148, 0.2852, 0.8665], ["O", 0.6773, 0.3302, 0.6432], ["O", 0.9864, 0.4996, 0.6432], ["O", 0.9566, 0.1562, 0.8592], ["Ga", 0.9831, 0.1415, 0.6704], ["O", 0.1171, 0.1135, 0.9112], ["O", 0.9911, 0.9933, 0.9652], ["O", 0.7938, 0.9926, 0.9114], ["O", 0.9109, 0.5092, 0.6973], ["Ga", 0.937, 0.7677, 0.8417], ["O", 0.4441, 0.1389, 0.8526], ["O", 0.1622, 0.3257, 0.6419], ["O", 0.3423, 0.6671, 0.9629], ["O", 0.9359, 0.5971, 0.856], ["O", 0.6825, 0.5265, 0.7557], ["O", 0.961, 0.2814, 0.6926], ["O", 0.8549, 0.6792, 0.6436], ["Ga", 0.2862, 0.1307, 0.7049], ["O", 0.8199, 0.1612, 0.963], ["O", 0.9723, 0.2976, 0.9062], ["O", 0.4735, 0.2857, 0.9113], ["Ga", 0.0302, 0.8658, 0.7313], ["Ga", 0.2054, 0.3786, 0.7663], ["Ga", 0.7873, 0.134, 0.8813], ["Ga", 0.7686, 0.6961, 0.7782], ["Ga", 0.8449, 0.3345, 0.6693], ["O", 0.3577, 0.1929, 0.6429], ["Ga", 0.5989, 0.3093, 0.8344], ["O", 0.4099, 0.8368, 0.7752], ["Ga", 0.3155, 0.8123, 0.9406], ["O", 0.9033, 0.6924, 0.8037], ["O", 0.638, 0.1069, 0.9082], ["Ga", 0.5082, 0.1493, 0.8916], ["Ga", 0.4979, 0.6642, 0.9402], ["O", 0.6529, 0.7641, 0.7978], ["O", 0.3532, 0.3559, 0.7488], ["O", 0.6445, 0.9608, 0.8558], ["O", 0.1984, 0.0424, 0.7405], ["Hf", 0.5228, 0.5017, 0.7192], ["Ga", 0.0729, 0.5987, 0.7228], ["Ga", 0.6361, 0.1433, 0.73], ["Ga", 0.6722, 0.3569, 0.7713], ["Ga", 0.9568, 0.5271, 0.8182], ["O", 0.3789, 0.5063, 0.6912], ["Ga", 0.6556, 0.9983, 0.9388], ["O", 0.0158, 0.2067, 0.754], ["O", 0.9831, 0.995, 0.6433], ["O", 0.993, 0.8, 0.9097], ["Ga", 0.8601, 0.0285, 0.7632], ["O", 0.5058, 0.8203, 0.69], ["O", 0.3305, 0.5411, 0.7907], ["Ga", 0.6638, 0.8541, 0.7126], ["O", 0.666, 0.1979, 0.6912], ["O", 0.1828, 0.7063, 0.6925], ["O", 0.3207, 0.9958, 0.9103], ["Ga", 0.9751, 0.6477, 0.9374], ["O", 0.6655, 0.6808, 0.6922], ["O", 0.494, 0.0142, 0.6415], ["Ga", 0.2931, 0.1439, 0.9267], ["O", 0.5451, 0.5772, 0.9099], ["O", 0.4901, 0.9754, 0.9623], ["O", 0.6559, 0.8317, 0.9617], ["Ga", 0.5042, 0.6643, 0.6646], ["Ga", 0.1026, 0.2543, 0.8875], ["Ga", 0.3182, 0.3433, 0.6646], ["O", 0.6705, 0.8118, 0.6423], ["O", 0.1543, 0.6878, 0.9155], ["Ga", 0.2523, 0.5659, 0.8253], ["O", 0.1667, 0.8187, 0.9638], ["Ga", 0.9537, 0.3085, 0.7315], ["O", 0.791, 0.5106, 0.9169], ["O", 0.1174, 0.4792, 0.7449], ["O", 0.0606, 0.4066, 0.8236], ["Ga", 0.6082, 0.4424, 0.9363], ["O", 0.267, 0.98, 0.7976], ["O", 0.3554, 0.6859, 0.642], ["O", 0.3217, 0.1699, 0.9648], ["O", 0.1696, 0.1882, 0.6879], ["O", 0.8613, 0.053, 0.8042], ["O", 0.1842, 0.2333, 0.7982], ["Hf", 0.3278, 0.179, 0.7754], ["O", 0.472, 0.8053, 0.9154], ["Ga", 0.9842, 0.3264, 0.9458], ["O", 0.6514, 0.3394, 0.9636], ["Ga", 0.2274, 0.8003, 0.7798], ["O", 0.609, 0.4647, 0.858], ["Ga", 0.5171, 0.1908, 0.6665], ["O", 0.1211, 0.9039, 0.8552], ["O", 0.171, 0.8179, 0.6426], ["Ga", 0.7394, 0.8977, 0.8298], ["Hf", 0.354, 0.8493, 0.6704], ["O", 0.4852, 0.4985, 0.6416], ["O", 0.7704, 0.3852, 0.8079], ["O", 0.7933, 0.3006, 0.7492], ["O", 0.5544, 0.6908, 0.741], ["Ga", 0.0078, 0.666, 0.6677], ["Ga", 0.0258, 0.2152, 0.8205], ["O", 0.2733, 0.357, 0.87], ["Ga", 0.1668, 0.8298, 0.8893], ["O", 0.3695, 0.0273, 0.6909], ["Ga", 0.8406, 0.8218, 0.6683], ["O", 0.6993, 0.0053, 0.7409], ["O", 0.8815, 0.8656, 0.7546], ["O", 0.8492, 0.1796, 0.6432], ["O", 0.4122, 0.6366, 0.8532], ["O", 0.1549, 0.6685, 0.8116], ["O", 0.5021, 0.3006, 0.8001], ["O", 0.5127, 0.1882, 0.7516], ["O", 0.8488, 0.6784, 0.9628], ["O", 0.5093, 0.5114, 0.9632], ["Ga", 0.4735, 0.8146, 0.8733], ["O", 0.0865, 0.74, 0.75], ["Ga", 0.2993, 0.9683, 0.8371], ["Ga", 0.7748, 0.4762, 0.8781], ["Hf", 0.9332, 0.9349, 0.9254], ["O", 0.143, 0.331, 0.9628], ["O", 0.8139, 0.821, 0.8548], ["O", 0.9876, 0.4924, 0.9623]]}, "definitions": "The barrier for holes is the channel's valence edge less the insulator's, and that for electrons is the insulator's conduction edge less the channel's. By our own rule, the glass's valence edge passes over one filled level for every 20 anions, which in oxides usually puts it 0.2 to 0.7 eV under the highest, and with nitrogen can put it further. Its conduction edge passes over up to as many empty levels that are spread over fewer than ten atoms.", "run_times": ["r²SCAN and HSE06 on the channel's crystal (8 atoms): 8 s on 16 vCPUs (Intel Xeon).", "melt, quench and vibrations of the glass with PET-MAD, 6 runs (120 atoms): 2,593 to 2,874 s each on 4 vCPUs (AMD EPYC).", "r²SCAN relaxation of the glass in the DFT code, 6 runs (120 atoms): 208 to 909 s each on 16 vCPUs (AMD EPYC, Intel Xeon).", "levels of the glass in the DFT code, once with HSE06 and twice with dielectric-dependent PBE0, 6 runs (120 atoms): 415 to 1,217 s each on 16 vCPUs (AMD EPYC, Intel Xeon).", "melt and quench of the insulator on the channel with PET-MAD, 10 runs (292 atoms): 1,308 to 3,295 s each on 16 vCPUs (AMD EPYC).", "r²SCAN relaxation of the stack in the DFT code, 10 runs (388 atoms): 197 to 800 s each on 16 vCPUs (AMD EPYC, Intel Xeon)."]}